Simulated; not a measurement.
{"formula": "ZnInPS", "space_group": "R3m", "property": "a calculation that gave no result", "of": {"calculation": "a switching path"}, "method": {"name": "a switching path, for the crystal as relaxed in r²SCAN", "program": "The DFT code for the ground state"}, "notes": ["The remaining notes are on the crystal's structure and ground state.", "The gap in r²SCAN is typically 20 to 30% too narrow, by our tests."], "structure": {"cell": {"a": 4.033, "c": 19.538}, "sites": [["Zn", "3a", 0, 0, 0], ["In", "3a", 0, 0, 0.4977], ["P", "3a", 0, 0, 0.1196], ["S", "3a", 0, 0, 0.6279]], "relaxed_in": "r²SCAN", "starting_structure": "a calculated one from the Alexandria database"}, "ground_state": {"method": "r²SCAN", "program": "dft", "energy_above_hull_meV_per_atom": 67, "magnetic_order": "none"}, "notes_on_the_results": {"notes": ["The polarisation would be the change from a reference, a non-polar structure halfway to the reversed crystal, and each one that DFT was given couldn't be relaxed, or changed too far as it relaxed. The search found only far references, which take a large shear, or a shift of over 1.2 Å for some atom or 0.56 Å as a root mean square. A real crystal may well not switch by so long a route."]}, "run_times": {"this_calculation": ["r²SCAN relaxation, 2 runs (4 atoms): 9 s (490 k-points, 5 steps) and 19 s (108 k-points, 13 steps) on 4 vCPUs (Intel Xeon).", "r²SCAN relaxation (4 atoms, 2,800 k-points, 6 steps): 9 s on 16 vCPUs (AMD EPYC).", "Together these used 4.3 vCPU-minutes."]}}